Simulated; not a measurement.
{"formula": "Ba2WO3F4", "space_group": "Cc", "property": "point defect", "of": {"defect": "F vacancy", "site": ["F", "4a", 0.32, 0.4628, 0.0567]}, "method": {"name": "r²SCAN supercell at one k-point, searched from several starting structures in PBEsol, corrected for its size, and set against HSE06's band edges", "program": "VASP 6.6.1, with our DFT code for the band edges and the permittivity, and pydefect 0.10.1 for the correction", "known_error": "Seven anion vacancies' levels were 0.6 eV from measured ones on average; formation energies were 0.5 eV off for Schottky and Frenkel pairs, nearly all in halides, and a like calculation of neutral oxygen vacancies was 0.8 eV off."}, "notes": ["Only the nearest neighbours are listed, so longer bonds may be left out. In such a compound of W, HSE06's gap may be too wide as well as too narrow, and the levels' depths err with it. The edges' error also passes into the formation energies of charged states, and of those with a shallow or localised carrier.", "The remaining notes are on the crystal's structure and ground state.", "In a wide-gap oxide of Ti, V, Nb, Ta, Mo or W, the gap in r²SCAN is typically 0 to 15% below the measured edge of absorption, by our tests.", "With spin–orbit coupling a gap in r²SCAN is usually too narrow, so it needn't be nearer the real one than the gap without."], "caution": "Some of these results are doubtful; see the notes after them.", "values": {"host_band_gap_eV": 5.29, "stable_charges": [1, 0], "further_charges_may_be_stable": true, "transition_levels": [{"charges": "+1/0", "above_valence_band_eV": 4.23, "below_conduction_band_eV": 1.06, "kind": "electron localised at the defect"}], "formation_energy_with_fermi_level_at_valence_band_top_eV": {"+1": -3.7, "0": 0.53}, "formation_energy_with_fermi_level_in_mid_gap_eV": -1.05, "growth_for_these_energies": {"favours_the_defect": "most", "chemical_potentials_from_elements_at_0_K_eV": {"F": -3.96}, "in_equilibrium_with": ["elemental W", "solid BaF₂ from the Materials Project", "solid BaWO₄ from the Materials Project"]}, "opposite_growth": {"chemical_potentials_from_elements_at_0_K_eV": {"F": -2.57}, "in_equilibrium_with": ["O₂ gas at 1000 K and 1 bar", "solid BaF₂ from the Materials Project", "solid BaWO₂F₄ from OQMD"], "adds_to_formation_energy_eV": 1.39}, "unpaired_electrons": {"+1": 0, "0": 1}, "capture_of_a_carrier": {"charge_before": 0, "captures": "hole", "zero_phonon_line_eV": 4.23, "relaxation_energy_eV": 1.03, "mean_phonon_energy_meV": 80, "huang_rhys_factor": null, "classical_barrier_to_nonradiative_capture_eV": 2.47, "emission_peak_if_radiative_eV": 3.2, "emission_width_at_300_K_eV": 0.71}}, "structure": {"cell": {"a": 11.481, "b": 9.438, "c": 7.186, "beta": 126.06}, "sites": [["Ba", "4a", 0, 0.1181, 0], ["Ba", "4a", 0.2076, 0.3246, 0.6716], ["W", "4a", 0.3827, 0.031, 0.5483], ["O", "4a", 0.0583, 0.4077, 0.1783], ["O", "4a", 0.2833, 0.1835, 0.3929], ["O", "4a", 0.3674, 0.0607, 0.7919], ["F", "4a", 0.0022, 0.1507, 0.3785], ["F", "4a", 0.1886, 0.0834, 0.893], ["F", "4a", 0.32, 0.4628, 0.0567], ["F", "4a", 0.4619, 0.1664, 0.1905]], "relaxed_in": "r²SCAN", "starting_structure": "a calculated one from the Materials Project"}, "ground_state": {"method": "r²SCAN", "program": "our DFT code", "energy_above_hull_meV_per_atom": 0, "magnetic_order": "none"}, "notes_on_the_results": {"notes": ["Charges from +1 to −1 were calculated, in a supercell of 80 atoms whose images lie 11.5 Å apart. There, at one mean-value k-point, away from Γ, VASP relaxed seven defect structures with PBEsol, and then, with r²SCAN, the best at each charge that the defect held. A relaxation stops, often at its first step in the second functional, once it is predicted to gain under 4 meV more in the first or 8 meV in the second, and that gain is counted. One that runs out of steps may have up to 50 meV left. The size correction (after Kumagai and Oba) uses a static permittivity of 10.4 to 19.5 by axis. Of three sites it is on the one that is lowest at a charge of +1, by 0.53 and 0.70 eV in PBEsol. Its other charges were started only there, and on another site its levels may differ. Of the four sites that F has, only three were calculated.", "Aligned by the mean electrostatic potential, HSE06's valence-band top lies 0.73 eV below r²SCAN's, and its conduction-band bottom 0.43 eV above r²SCAN's, whose gap is 4.13 eV with the supercell's settings. These values leave out spin–orbit coupling, which narrows the ground state's gap by 0.11 eV. Unless it is said below, a deep level stays put while those edges move, so its depth changes by that edge's shift.", "At the level (+1/0) the electron is localised on a single W (one with 2 F and 4 O neighbours). Its energy is taken from the orbital that it fills, in the distorted cell with that orbital empty, since r²SCAN would spread it out, and moves with the conduction-band bottom from r²SCAN to HSE06. It isn't known whether the defect can turn negative, since no starting structure put a second electron into the first one's distortion.", "At a charge of +1, one F atom nearby moves 1.7 Å, to lie between two empty sites, and then has 3 Ba at 2.59 Å, 1 F at 3.10 Å and 1 O at 3.11 Å. At a charge of 0 the defect has the localised electron. 64% of its orbital is on one W, with 9% on one O and 8% on another W nearby. The first W's 4 bonds to O, of 1.76 to 1.95 Å, lengthen by between 0.02 and 0.11 Å, and its 2 bonds to F, of 2.06 to 2.10 Å, lengthen by 0.02 Å. Farther out, one F at 4.13 Å moves most, by 0.32 Å outwards.", "At a charge of 0 the defect can capture a hole from the valence-band top, which frees 4.23 eV. The atoms then move, by 3.5 amu^½ Å in mass-weighted distance, and give 1.03 eV to phonons, so the emission peaks at 3.20 eV. Of that relaxation, 0.43 eV is the correction for the cell's size, mostly for the ions' polarisation beyond it. The motion and its forces are only those within the cell. By the forces that set off that motion, the phonons' mean energy is 80 meV, and so the Huang–Rhys factor is 13. That makes the band 0.68 eV wide at half its height in the cold, and 0.71 eV at 300 K. The two states' parabolas cross 2.5 eV up, which is the classical barrier to capture without light. Any error in HSE06's gap passes into these energies. Stiff modes rule the phonons' mean energy, and far softer ones the atoms' motion, so that Huang–Rhys factor can't be trusted. The hole is taken from its band's edge, though by this method it first traps itself in this crystal, by 1.47 eV, which would lower the zero-phonon line by as much. In our tests in GaN, this method's emission peaks were 0.15 to 0.9 eV too low.", "With the Fermi level at the valence-band top, O on F's site and a distant vacancy of O together cost 1.9 eV less, so there this vacancy may turn into such a pair. By this method an electron also traps itself in the perfect crystal, by 0.74 eV, so no more than the rest of its depth binds it to the defect.", "F₂ and O₂ are taken as no richer than at 1000 K and 1 bar, and all else is at 0 K. With the Fermi level less than 3.70 eV above the valence-band top its energy is below zero, so it would form until it had pushed the Fermi level back."]}, "run_times": {"this_property": ["Our DFT code, r²SCAN single point (20 atoms, 32 k-points): 19 s on 4 vCPUs (Intel Xeon).", "Our DFT code, HSE06 single point with band energies (20 atoms, 18 k-points, bands at 2 k-points): 53 s on 16 vCPUs (AMD EPYC).", "Our DFT code, r²SCAN single point with band energies (20 atoms, 60 k-points, bands at 4 k-points): 28 s on 4 vCPUs (Intel Xeon).", "Our DFT code, r²SCAN DFPT Γ-point phonons, permittivity and Born charges with their ground state (20 atoms, 32 k-points, further k-points of its own for the field's response): 57 s on 16 vCPUs (AMD EPYC).", "pydefect, finite-size charge corrections, 13 runs: 2 to 5 s each on 4 vCPUs, summing to 40 s.", "Its runs, timed or not, include those on the perfect crystal, and any on an element, but not those behind its hull of competing phases."]}}